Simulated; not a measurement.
{"formula": "LiInSnCl4", "space_group": "P2_1/m", "property": "relaxed structure and formation energy", "method": {"name": "r²SCAN+rVV10", "program": "dft", "known_error": "On layered crystals in our tests, it missed measured formation enthalpies by 0.08 eV per atom and volumes by 1.9% on average. Its competing phases and elements may have used any of our builds. Put on one zero, their energies agreed within 0.13 meV per atom in nine of ten, but about one magnetic run in fifty ended in another state."}, "notes": ["The values with spin–orbit coupling rest on a further run, with no atom moved. All the others leave it out.", "The hull is built from a list of measured and predicted phases of these elements, in the same method. Most of those were relaxed by a learned potential and then loosely by DFT, which in a few left the potential's cell as it was.", "A label such as Cl1 counts that element's sites, in the structure's order.", "The formation energy is relative to bcc Li, fcc In, grey Sn and Cl₂ molecules.", "Our list of phases has no other structure of this formula, so none was compared.", "The gap of a halide in r²SCAN+rVV10 is typically 25 to 35% too narrow, by our tests."], "caution": "Some of these results are doubtful; see the notes after them.", "values": {"formation_energy_eV_per_atom": -1.357, "energy_above_hull_meV_per_atom": 86, "cohesive_energy_eV_per_atom": 3.21, "band_gap_eV": 3.01, "gap_is_direct": true, "least_direct_gap_eV": 3.01, "density_g_per_cm3": 3.29, "volume_Å3_per_atom": 27.58, "magnetic_order": "none", "formation_energy_with_spin_orbit_eV_per_atom": -1.35, "band_gap_with_spin_orbit_eV": 2.98, "least_direct_gap_with_spin_orbit_eV": 2.98, "dimensions_of_bonding": 2, "is_polar": false, "nearest_neighbours_Å": {"Li–Cl": 2.28, "Sn–Cl": 2.53, "In–Cl": 2.8}, "neighbours": {"Li": "4 Cl (1 at 2.28, 2 at 2.33 and 1 at 2.39 Å) [LiCl₄ tetrahedron, angles 96 to 122°]", "In": "2 Cl at 2.80 and 3.08 Å (85° apart) [6 more Cl at 3.46 to 3.55 Å]", "Sn": "3 Cl (2 at 2.53 and 1 at 2.64 Å) [SnCl₃ trigonal pyramid]", "Cl1": "1 Li at 2.39 Å, 1 Sn at 2.64 Å and 1 In at 3.08 Å", "Cl2": "1 Li at 2.28 Å and 1 In at 2.80 Å", "Cl3": "1 Li at 2.33 Å and 1 Sn at 2.53 Å"}, "shortest_distances_of_other_pairs_Å": {"Li–Sn": 3.6, "In–Sn": 3.72}, "lowest_mixture_of_other_formulas": [{"formula": "InCl3", "space_group": "C2/m", "share_of_atoms": 0.571, "formation_energy_eV_per_atom": -1.461, "structure_is_by_analogy": true}, {"formula": "LiCl", "space_group": "Fm-3m", "share_of_atoms": 0.286, "formation_energy_eV_per_atom": -2.126, "structure_is_from": "the Materials Project"}, {"formula": "Sn", "share_of_atoms": 0.143}], "energy_above_that_mixture_meV_per_atom": 86}, "structure": {"cell": {"a": 7.499, "b": 6.793, "c": 7.909, "beta": 106.57}, "sites": [["Li", "2e", 0.2279, 0.25, 0.1946], ["In", "2e", 0.784, 0.25, 0.5149], ["Sn", "2e", 0.7281, 0.25, 0.0318], ["Cl", "2e", 0.0169, 0.25, 0.9042], ["Cl", "2e", 0.1278, 0.25, 0.4407], ["Cl", "4f", 0.4367, 0.5054, 0.2028]], "relaxed_in": "r²SCAN+rVV10", "before_relaxation": {"source": "a calculated one from the Alexandria database", "space_group": "P2_1/m", "cell": {"a": 7.186, "b": 7.154, "c": 8.72, "beta": 109.31}, "sites": [["Li", "2e", 0.2441, 0.25, 0.187], ["In", "2e", 0.7773, 0.25, 0.5306], ["Sn", "2e", 0.7108, 0.25, 0.0109], ["Cl", "2e", 0.0216, 0.25, 0.9137], ["Cl", "2e", 0.0588, 0.25, 0.361], ["Cl", "4f", 0.4681, 0.5017, 0.2172]]}}, "notes_on_the_results": {"notes": ["DFT reaches this structure both by itself and after a learned potential has taken the relaxation's first steps. No distortion of lower symmetry was looked for, except any that an order of spins or orbitals brings, so the crystal may be unstable against one.", "The crystal's relaxation moved far from the starting structure.", "Through its 4 Cl, Li shares corners with 3 Sn. Through its 3 Cl, Sn shares corners with 3 Li. That count leaves out In.", "The strongest bonds, judged by their lengths, form layers, and the shortest contact between those is Sn–Cl at 3.36 Å.", "No moments survive from a start with parallel spins.", "The band gap is direct, at a point near k = (0.5, 0.2, 0). The valence bands are as high at the zone-boundary point k = (0.5, 0, 0), to within 0.01 eV. Here k is in the reciprocal axes of the conventional cell."]}, "run_times": {"relaxation_and_ground_state": ["The learned potential PET-MAD, first guess at the structure, which DFT may not use (14 atoms): 14 s on 4 vCPUs (AMD EPYC).", "r²SCAN+rVV10 single point, 3 runs (14 atoms): from 11 s (3×3×3 k-mesh) to 29 s (24 k-points, spin-polarised) on 4 vCPUs (Intel Xeon), summing to 67 s.", "r²SCAN+rVV10 relaxation, 4 runs (14 atoms): from 8 s (3×3×3 k-mesh, 5 steps) to 21 s (24 k-points, 11 steps) on 16 vCPUs (Intel Xeon), summing to 55 s.", "r²SCAN+rVV10 single point with band energies, 2 runs (14 atoms, 24 k-points): 13 s (bands at 85 k-points) and 15 s (bands at 56 k-points) on 16 vCPUs (Intel Xeon).", "r²SCAN+rVV10 single point with band energies (14 atoms, 24 k-points, bands at 17 k-points): 22 s on 4 vCPUs (Intel Xeon).", "r²SCAN+rVV10+SOC single point with band energies (14 atoms, 3×3×3 k-mesh, bands at 16 k-points): 24 s on 16 vCPUs (Intel Xeon).", "Together these used 35 vCPU-minutes."]}}